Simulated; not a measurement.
{"formula": "Ba2Pt4Ga3Si", "space_group": "P-4m2", "property": "electric field gradients and quadrupole couplings", "method": {"name": "r²SCAN", "program": "dft", "known_error": "These runs use's own PAW data, which differ from the ground state's."}, "notes": ["The gradients are for atoms at rest. Vzz is the tensor's principal value of largest size. A coupling is the size of eQVzz/h, for the isotope's tabulated quadrupole moment Q (Stone, IAEA, INDC(NDS)-0833, 2021). A site's number counts its element's sites in the structure's order.", "Spin–orbit coupling is left out, which can move the gradients at and beside Pt. In our tests it moved some heavy elements' by next to nothing, and Bi's in Bi₂Se₃ by over half."], "caution": "Some of these results are doubtful; see the notes after them.", "structure": {"cell": {"a": 4.497, "c": 10.227}, "sites": [["Ba", "2g", 0, 0.5, 0.2489], ["Pt", "1a", 0, 0, 0], ["Pt", "1b", 0.5, 0.5, 0], ["Pt", "2g", 0, 0.5, 0.6145], ["Ga", "1c", 0.5, 0.5, 0.5], ["Ga", "2g", 0, 0.5, 0.8782], ["Si", "1d", 0, 0, 0.5]], "relaxed_in": "r²SCAN", "starting_structure": "a calculated one from the Alexandria database"}, "values": {"sites": {"Ba": {"Vzz_1e21_V_per_m2": 2.35, "asymmetry": 0.54, "isotope": "137Ba", "quadrupole_coupling_size_MHz": 13.4, "highest_NQR_line_MHz": 7.01}, "Pt1": {"Vzz_1e21_V_per_m2": 22.6, "asymmetry": 0.0, "Vzz_axis": "along c"}, "Pt2": {"Vzz_1e21_V_per_m2": 21.8, "asymmetry": 0.0, "Vzz_axis": "along c"}, "Pt3": {"Vzz_1e21_V_per_m2": 15.9, "asymmetry": 0.16, "Vzz_axis": "at right angles to c"}, "Ga1": {"Vzz_1e21_V_per_m2": 1.53, "asymmetry": 0.0, "isotope": "69Ga", "quadrupole_coupling_size_MHz": 6.32, "highest_NQR_line_MHz": 3.16}, "Ga2": {"Vzz_1e21_V_per_m2": -3.0, "asymmetry": 0.04, "isotope": "69Ga", "quadrupole_coupling_size_MHz": 12.4, "highest_NQR_line_MHz": 6.2}, "Si": {"Vzz_1e21_V_per_m2": -2.03, "asymmetry": 0.0}}}, "ground_state": {"method": "r²SCAN", "program": "dft", "energy_above_hull_meV_per_atom": 86, "magnetic_order": "none"}, "notes_on_the_results": {"notes": ["By Löwdin's projections in the DFT code, Pt1's d orbitals hold 9.06 electrons, and dxy + dx²−y² − (dxz + dyz)/2 − dz² is −0.09, with z along the axis of Vzz; Pt2's d orbitals hold 9.06 electrons, and dxy + dx²−y² − (dxz + dyz)/2 − dz² is −0.08, with z along the axis of Vzz; Pt3's d orbitals hold 9.00 electrons, and dxy + dx²−y² − (dxz + dyz)/2 − dz² is +0.02, with z along the axis of Vzz. These counts move charge from anions to cations, so they compare only between sites with like neighbours, and to about 0.03 electron. A positive imbalance makes Vzz more positive, but uneven p orbitals, which aren't counted, often outweigh it.", "The gradient at Pt1, Pt2 and Pt3 is what is left of large parts that cancel.", "At Ba, Ga1, Ga2 and Si, a coarser mesh of k-points may change the gradient by up to a quarter, or by 0.04 × 10²¹ V/m² where it is small.", "We haven't compared a gradient at Pt1, Pt2 and Pt3 with measurement, so the known error doesn't cover it."]}, "run_times": {"this_property": ["r²SCAN single point with electric field gradients (10 atoms, 1,960 k-points): 2.5 min on 4 vCPUs (Intel Xeon).", "r²SCAN single point with electric field gradients on a coarser k-mesh as a check (10 atoms, 968 k-points): 88 s on 4 vCPUs (Intel Xeon).", "r²SCAN single point (10 atoms, 432 k-points): 49 s on 4 vCPUs (AMD EPYC).", "Together these used 19 vCPU-minutes."]}}